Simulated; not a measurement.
{"formula": "ZnF2", "space_group": "P4_2/mnm", "property": "Seebeck coefficient against doping and temperature", "of": {"carriers": "electrons"}, "method": {"name": "Boltzmann equation at a constant relaxation time, on r²SCAN's bands with spin–orbit coupling", "program": "The DFT code and BoltzTraP2 26.3.1"}, "notes": ["BoltzTraP2 interpolated the bands from 318 k-points that symmetry leaves distinct, and misses further points near the edges by about 1 meV.", "Each mass is that of one parabolic band with as many electrons and the same conductivity or Seebeck coefficient.", "The values without an axis are for grains of all orientations side by side.", "While one sign of carrier conducts, the coefficient depends on how the relaxation time changes with energy, and not on its length. The second set of values has scattering in proportion to the density of states, which in doped crystals missed measurements by more, nearly always falling short, and sometimes had the wrong sign.", "The highest power factor is sought among the dopings of 10¹⁷ to 10²¹ per cm³ that give the coefficient the carriers' own sign, and leave the Fermi level within 0.5 eV of the gap.", "Doping only moves the Fermi level in the static crystal's bands, which is crude at 10²¹ per cm³. Phonon drag and polarons are left out, and whether the crystal can be so doped or so heated isn't calculated.", "The remaining notes are on the crystal's structure and ground state.", "The gap of a halide in r²SCAN is typically 25 to 35% too narrow, by our tests."], "caution": "Some of these results are doubtful; see the notes after them.", "values": {"net_doping_per_cm3": [1e+18, 1e+19, 1e+20, 1e+21], "seebeck_coefficient_microvolt_per_K": {"300 K": [-391, -201, -62, null], "600 K": [-481, -286, -114, null], "900 K": [-534, -337, -155, null]}, "seebeck_coefficient_with_scattering_by_density_of_states_microvolt_per_K": {"300 K": [-342, -160, -41, null], "600 K": [-434, -241, -81, null], "900 K": [-486, -290, -116, null]}, "seebeck_coefficient_by_axis_microvolt_per_K": {"a": {"300 K": [-391, -201, -62, null], "600 K": [-481, -286, -114, null], "900 K": [-534, -337, -155, null]}, "c": {"300 K": [-391, -201, -62, null], "600 K": [-481, -286, -114, null], "900 K": [-534, -337, -155, null]}}, "conductivity_over_relaxation_time_1e18_per_ohm_m_s": {"300 K": [0.062, 0.62, 6.0, null], "600 K": [0.061, 0.61, 5.9, null], "900 K": [0.06, 0.6, 5.9, null]}, "conductivity_over_relaxation_time_by_axis_1e18_per_ohm_m_s": {"a": {"300 K": [0.06, 0.6, 5.8, null], "600 K": [0.059, 0.59, 5.8, null], "900 K": [0.058, 0.58, 5.7, null]}, "c": {"300 K": [0.066, 0.65, 6.4, null], "600 K": [0.064, 0.64, 6.3, null], "900 K": [0.063, 0.63, 6.2, null]}}, "fermi_level_above_the_conduction_band_bottom_eV": {"300 K": [-0.05, 0.02, 0.17, null], "600 K": [-0.16, -0.03, 0.16, null], "900 K": [-0.29, -0.1, 0.13, null]}, "conductivity_mass_in_electron_masses": {"300 K": [0.45, 0.46, 0.47, null], "600 K": [0.46, 0.46, 0.47, null], "900 K": [0.47, 0.47, 0.48, null]}, "seebeck_mass_in_electron_masses": {"300 K": [0.45, 0.45, 0.46, null], "600 K": [0.45, 0.45, 0.46, null], "900 K": [0.46, 0.46, 0.46, null]}, "highest_power_factor_over_relaxation_time_1e10_W_per_m_K2_s": {"300 K": 2.8, "600 K": 7.9, "900 K": 14}, "doping_at_that_power_factor_per_cm3": {"300 K": 3e+19, "600 K": 8e+19, "900 K": 1e+20}, "seebeck_coefficient_at_that_power_factor_microvolt_per_K": {"300 K": -130, "600 K": -131, "900 K": -132}, "gap_of_these_bands_eV": 4.27}, "structure": {"cell": {"a": 4.703, "c": 3.127}, "sites": [["Zn", "2a", 0, 0, 0], ["F", "4f", 0.3032, 0.3032, 0]], "relaxed_in": "r²SCAN", "starting_structure": "a measured one from the Crystallography Open Database"}, "ground_state": {"method": "r²SCAN", "program": "dft", "energy_above_hull_meV_per_atom": 0, "magnetic_order": "none"}, "notes_on_the_results": {"notes": ["The bands have a gap of 4.27 eV, against a gap of 4.28 eV without spin–orbit coupling.", "Within 0.3 eV of their bottom, the conduction bands have minima at Γ (one valley).", "A null Seebeck coefficient at one doping is where the Fermi level would lie over 0.5 eV beyond the gap, which wasn't calculated."], "on_the_method": {"known_error": "In our only tests with gaps over 1 eV in r²SCAN, on three oxides and TiCoSb, whose gaps reach 2.2 eV, it fell short of all 14 measured coefficients, typically by a third."}}, "run_times": {"this_property": ["r²SCAN+SOC single point with band energies, 2 runs (6 atoms, 128 k-points): 11 s (bands at 66 k-points) and 13 s (bands at 69 k-points) on 4 vCPUs (AMD EPYC).", "r²SCAN+SOC single point with band energies (6 atoms, 128 k-points, bands at 211 k-points): 11 s on 16 vCPUs (AMD EPYC).", "BoltzTraP2, band interpolation and Boltzmann transport (6 atoms, 5 bands, 318 irreducible k-points): 8 s on 4 vCPUs (AMD EPYC).", "BoltzTraP2, band interpolation and search for valleys (6 atoms, 5 bands, 318 irreducible k-points): 5 s on 4 vCPUs (AMD EPYC).", "Together these used 5.4 vCPU-minutes."]}}